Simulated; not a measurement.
{"formula": "SnSb2Te3", "space_group": "P-3m1", "property": "Mössbauer parameters", "of": {"nucleus": "121Sb"}, "method": {"name": "r²SCAN+rVV10", "program": "dft", "known_error": "In our tests its isomer shifts missed 16 measured ones by 0.5 mm/s on average, and its quadrupole couplings missed 83 measured ones of various elements, three of them Sb's, by 10% in the median."}, "notes": ["The parameters are for atoms at rest. Velocities are for the γ ray of 37.13 keV. The coupling is eQVzz, for the ground level's tabulated quadrupole moment Q of −543 mb (Stone, IAEA, INDC(NDS)-0833, 2021). A site's number counts its element's sites in the structure's order.", "The isomer shift is against InSb, from the density at the nucleus by a straight line that is fitted to the measured shifts of 16 sites. In our tests that line put InSb itself at +0.47 mm/s, and not at zero. How well it ranks similar crystals hasn't been tested.", "Spin–orbit coupling is left out, which can move the gradients at and beside Sn, Sb and Te. In our tests it moved some heavy elements' by next to nothing, and Bi's in Bi₂Se₃ by over half."], "caution": "Some of these results are doubtful; see the notes after them.", "values": {"sites": {"Sb1": {"isomer_shift_mm_per_s": -5.74, "quadrupole_coupling_mm_per_s": -0.98, "Vzz_1e21_V_per_m2": 2.23, "asymmetry": 0, "Vzz_axis": "along c"}, "Sb2": {"isomer_shift_mm_per_s": -3.07, "quadrupole_coupling_mm_per_s": -0.6, "Vzz_1e21_V_per_m2": 1.36, "asymmetry": 0, "Vzz_axis": "along c"}}, "mean_isomer_shift_mm_per_s": -4.41}, "structure": {"cell": {"a": 4.248, "c": 24.48}, "sites": [["Sn", "2d", "1/3", "2/3", 0.2062], ["Sb", "2c", 0, 0, 0.3691], ["Sb", "2d", "1/3", "2/3", 0.9683], ["Te", "2c", 0, 0, 0.1368], ["Te", "2d", "1/3", "2/3", 0.4402], ["Te", "2d", "1/3", "2/3", 0.711]], "relaxed_in": "r²SCAN+rVV10", "starting_structure": "a calculated one, made by putting other elements into a structure from the Materials Project or the Crystallography Open Database and relaxing it with the learned potential PET-OMat"}, "ground_state": {"method": "r²SCAN+rVV10", "program": "dft", "energy_above_hull_meV_per_atom": 23, "magnetic_order": "none"}, "notes_on_the_results": {"notes": ["At Sb1, a coarser mesh of k-points changes the quadrupole coupling by 0.09 mm/s.", "At Sb2, a coarser mesh of k-points changes the quadrupole coupling by 0.04 mm/s.", "By Löwdin's projections, Sb1's valence shell holds 1.91 s and 2.78 p electrons, of which the p orbital along the axis of Vzz holds 0.91 electrons, and the two across it 0.94 each on average; Sb2's valence shell holds 1.81 s and 3.12 p electrons, of which the p orbital along the axis of Vzz holds 1.06 electrons, and the two across it 1.03 each on average. These counts move charge from anions to cations, so they compare only between sites with like neighbours, and to about 0.03 electron. In our tests an imbalance of under 0.2 electron followed the gradient poorly. In a few test crystals an s electron was worth about −19 mm/s of shift, and a p electron +1."]}, "run_times": {"this_property": ["r²SCAN+rVV10 single point with electric field gradients, 2 runs (12 atoms): 12 s (288 k-points) and 19 s (576 k-points) on 16 vCPUs (AMD EPYC).", "r²SCAN+rVV10 single point (12 atoms, 288 k-points): 17 s on 16 vCPUs (AMD EPYC).", "Together these used 13 vCPU-minutes."]}}